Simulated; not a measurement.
{"series": "The open step along [11-2] on Al(111)", "what_changes": "the terraces' width", "about": "These values are gathered from the members' own records, and the series may have further members that aren't given here. A pair of members is compared in the methods that have both. The methods disagree on it if two put it in opposite orders, each by more than any stated margin, and it's otherwise too close to tell if one is within that margin. Signs are counted likewise. A percentage is null where the mean size is within the margin. Agreement between methods doesn't show that they're right.", "quantities": [{"quantity": "the step's energy, in meV/Å", "methods_and_checks": ["Single points in VASP on PBEsol's structures, each stretched to the method's own bulk lattice, at 0 K and with no reconstruction. The slabs are about 24 Å thick, with 0.6 eV of smearing. The k-mesh is about 1.4 times as dense each way as our usual one. The method missed our check against 13 measured step energies: r²SCAN+rVV10 was within 20% on Cu, Ag, Pt and Pb, but far off on TiN(111) and Nb(110). Its dipoles were 28% and 76% under two measured ones."], "members": [{"member": "5.7 Å, on (132)", "r²SCAN+rVV10": 101.2, "PBEsol": 94.7, "RPBE": 76.6, "LDA": 92.5}, {"member": "8.5 Å, on (243)", "note": "The thinner slab moves PBEsol's dipole of -0.060 debye by 0.018, so the dipoles are only rough.", "r²SCAN+rVV10": 103.0, "PBEsol": 96.0, "RPBE": 77.6, "LDA": 93.9}, {"member": "11.4 Å, on (354)", "note": "The thinner slab moves PBEsol's dipole of -0.055 debye by 0.033, so the dipoles are only rough.", "r²SCAN+rVV10": 102.2, "PBEsol": 95.1, "RPBE": 76.7, "LDA": 92.9}, {"member": "14.2 Å, on (465)", "note": "The thinner slab moves PBEsol's dipole of -0.053 debye by 0.042, so the dipoles are only rough.", "r²SCAN+rVV10": 102.7, "PBEsol": 95.2, "RPBE": 76.7, "LDA": 93.0}], "agreement": {"margin": 3.0, "all methods": {"on_each_member's_sign": {"agree": 4, "disagree": 0}, "on_each_pair's_order": {"agree": 0, "disagree": 0, "too_close_to_tell": 6}}, "PBEsol against r²SCAN+rVV10": {"on_each_member's_sign": {"agree": 4, "disagree": 0}, "on_each_pair's_order": {"agree": 0, "disagree": 0, "too_close_to_tell": 6}, "mean_difference": -7.03, "mean_absolute_difference_as_percent_of_the_mean_size": 6.9, "mean_absolute_difference_in_changes_between_members_as_percent_of_their_mean_size": null}, "RPBE against r²SCAN+rVV10": {"on_each_member's_sign": {"agree": 4, "disagree": 0}, "on_each_pair's_order": {"agree": 0, "disagree": 0, "too_close_to_tell": 6}, "mean_difference": -25.4, "mean_absolute_difference_as_percent_of_the_mean_size": 24.8, "mean_absolute_difference_in_changes_between_members_as_percent_of_their_mean_size": null}, "LDA against r²SCAN+rVV10": {"on_each_member's_sign": {"agree": 4, "disagree": 0}, "on_each_pair's_order": {"agree": 0, "disagree": 0, "too_close_to_tell": 6}, "mean_difference": -9.2, "mean_absolute_difference_as_percent_of_the_mean_size": 9.0, "mean_absolute_difference_in_changes_between_members_as_percent_of_their_mean_size": null}}}, {"quantity": "the step's dipole, in debye for each period", "methods_and_checks": ["Single points in VASP on PBEsol's structures, each stretched to the method's own bulk lattice, at 0 K and with no reconstruction. The slabs are about 24 Å thick, with 0.6 eV of smearing. The k-mesh is about 1.4 times as dense each way as our usual one. The method missed our check against 13 measured step energies: r²SCAN+rVV10 was within 20% on Cu, Ag, Pt and Pb, but far off on TiN(111) and Nb(110). Its dipoles were 28% and 76% under two measured ones."], "members": [{"member": "5.7 Å, on (132)"}, {"member": "8.5 Å, on (243)", "note": "The thinner slab moves PBEsol's dipole of -0.060 debye by 0.018, so the dipoles are only rough."}, {"member": "11.4 Å, on (354)", "note": "The thinner slab moves PBEsol's dipole of -0.055 debye by 0.033, so the dipoles are only rough."}, {"member": "14.2 Å, on (465)", "note": "The thinner slab moves PBEsol's dipole of -0.053 debye by 0.042, so the dipoles are only rough."}]}]}